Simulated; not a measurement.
{"formula": "K2Cu2Te5", "space_group": "Cmcm", "property": "band gap", "method": {"name": "HSE06, without phonons or spin–orbit coupling, but for the values that name the coupling", "program": "dft", "known_error": "In our tests on 80 compounds of Cu or Ag, HSE06 missed the measured gap by 0.35 eV on average, and was usually too narrow."}, "notes": ["HSE06's band edges were sought on its k-mesh, at points where the ground state's bands lie at or near their edges, and where its own levels pointed to a narrower gap. So a place that symmetry doesn't fix is usually taken from those bands, and is only rough.", "The change that spin–orbit coupling makes to the gap is from HSE06 made self-consistent with it.", "Coordinates of k are in the reciprocal axes of the conventional cell.", "The remaining notes are on the crystal's structure and ground state.", "r²SCAN+rVV10 puts Cu's and Ag's filled d levels too high, so such a compound's gap is typically 0.6 to 1.1 eV too narrow, and can close."], "caution": "Some of these results are doubtful; see the notes after them.", "values": {"band_gap_eV": 0.37, "gap_type": "indirect", "valence_top_at": "near k = (1, 0.26, 0)", "conduction_bottom_at": "zone-boundary point k = (0.5, 0.5, 0)", "least_direct_gap_eV": 0.44, "least_direct_gap_at": "near k = (1, 0.21, 0)", "band_gap_with_spin_orbit_eV": 0.28, "least_direct_gap_with_spin_orbit_eV": 0.39}, "structure": {"cell": {"a": 11.336, "b": 7.699, "c": 11.95}, "sites": [["K", "8e", 0.2046, 0, 0], ["Cu", "8g", 0.1109, 0.4225, 0.25], ["Te", "4c", 0, 0.968, 0.25], ["Te", "8f", 0, 0.3451, 0.0636], ["Te", "8g", 0.1932, 0.7368, 0.25]], "relaxed_in": "r²SCAN+rVV10", "starting_structure": "a measured one from the Crystallography Open Database"}, "ground_state": {"method": "r²SCAN+rVV10", "program": "dft", "energy_above_hull_meV_per_atom": 7, "band_gap_eV": 0.0, "band_gap_with_spin_orbit_eV": 0.0, "magnetic_order": "none"}, "notes_on_the_results": {"notes": ["In so narrow a gap the coupling may have inverted the bands, which this calculation doesn't check."]}, "run_times": {"this_property": ["HSE06 single point with band energies, 3 runs (18 atoms, 32 k-points): from 48 s (bands at 6 k-points) to 59 s (bands at 5 k-points) on 32 vCPUs (AMD EPYC), summing to 2.6 min.", "HSE06 single point (18 atoms, 32 k-points): 89 s on 32 vCPUs (AMD EPYC).", "HSE06 single point with band energies, 6 runs (18 atoms): from 26 s (12 k-points, bands at 6 k-points) to 41 s (18 k-points, bands at 8 k-points) on 16 vCPUs (AMD EPYC), summing to 3.5 min.", "HSE06 single point, 2 runs (18 atoms): 20 s (18 k-points) and 26 s (12 k-points) on 16 vCPUs (AMD EPYC).", "HSE06+SOC single point with band energies, 3 runs (18 atoms, 18 k-points): from 4.2 min (bands at 3 k-points) to 7.6 min (bands at 7 k-points) on 16 vCPUs (AMD EPYC), summing to 19 min.", "Together these used 8.3 vCPU-hours."]}}